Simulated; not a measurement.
{"formula": "LiZnF3", "space_group": "R3c", "property": "band gap", "method": {"name": "HSE06, without phonons or spin–orbit coupling, but for the values that name the coupling", "program": "dft"}, "values": {"band_gap_eV": 7.03, "gap_type": "direct", "valence_top_at": "Γ", "conduction_bottom_at": "Γ", "least_direct_gap_eV": 7.03, "band_gap_with_spin_orbit_eV": 7.01}, "structure": {"cell": {"a": 5.065, "c": 13.77}, "sites": [["Li", "6a", 0, 0, 0], ["Zn", "6a", 0, 0, 0.2069], ["F", "18b", 0.0021, 0.3092, 0.1071]], "relaxed_in": "r²SCAN", "starting_structure": "a calculated one, made by putting other elements into a structure from the Materials Project or the Crystallography Open Database and relaxing it with the learned potential PET-OMat"}, "ground_state": {"method": "r²SCAN", "program": "dft", "energy_above_hull_meV_per_atom": 6, "band_gap_eV": 5.23, "magnetic_order": "none"}, "notes_on_the_results": {"notes": ["The gap with spin–orbit coupling is HSE06's, less the 0.02 eV that the coupling takes from the gap in r²SCAN on this structure."], "on_the_method": {"known_error": "In our tests on 19 halides to which it gave over 6 eV, HSE06 was 2 eV narrower than the measured gap on average."}}, "run_times": {"this_property": ["HSE06 single point (10 atoms, 4×4×4 k-mesh): 8 s on 16 vCPUs (AMD EPYC).", "r²SCAN+SOC single point with band energies (10 atoms, 108 k-points, with a search for the band edges over many further k-points): 7 s on 16 vCPUs (AMD EPYC).", "Together these used 4.0 vCPU-minutes.", "Of these, the runs added for a study of the band edges with spin–orbit coupling (methods run: r²SCAN+SOC) used 1.9 vCPU-minutes.", "A calculation may also rest on runs that weren't added for it."]}}